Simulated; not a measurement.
{"formula": "Cs2RbMgF6", "space_group": "Fm-3m", "property": "altermagnetism and spin splitting", "method": {"name": "r²SCAN", "program": "dft", "known_error": "Its classing of a given order agreed with a second analysis for all 137 antiferromagnets in our tests, so it is as sure as the calculated order and structure."}, "notes": ["These values belong to the calculated collinear order, which may well not be the real one, and another order would have others.", "The remaining notes are on the crystal's structure and ground state.", "By the formula's charges, its anions' p bands have holes, which r²SCAN tends to spread too far. A real crystal would probably trap those, on single anions or between two, and so have a wider gap.", "r²SCAN can choose the wrong magnetic order, or give one to a crystal that really has none."], "caution": "The crystal's structure or ground state is in some doubt; see the notes after the results.", "values": {"is_altermagnet": false, "largest_spin_moment_within_a_sphere_μB": 0.16, "best_other_order_less_best_altermagnet_meV_per_magnetic_atom": -5.1}, "structure": {"cell": {"a": 9.276}, "sites": [["Cs", "8c", 0.25, 0.25, 0.25], ["Rb", "4a", 0, 0, 0], ["Mg", "4b", 0.5, 0.5, 0.5], ["F", "24e", 0.2879, 0, 0]], "relaxed_in": "r²SCAN", "starting_structure": "a calculated one from the Alexandria database"}, "ground_state": {"method": "r²SCAN", "program": "dft", "energy_above_hull_meV_per_atom": 67, "magnetic_order": "antiferromagnetic", "kind_of_order_is_decided_in_this_method": false}, "notes_on_the_results": {"notes": ["In the calculated order, spins are parallel out to 2.78 Å, and opposed in half of the F–F pairs at 3.78 Å and in none at 3.94 Å. The real crystal's pattern can be another.", "It isn't an altermagnet, since a translation takes one spin's atoms to the other's, which makes the two spins' bands the same at every k-point. Of the orders that were searched, the best altermagnet lies 5.1 meV per F higher. That compares the best order of each sort on the structure and k-points of the search's rougher runs, and so leaves out what each gains by relaxing.", "The remaining notes are on the crystal's structure and ground state.", "The magnetic order is undecided, since the lowest states are too close to rank with confidence.", "In its magnetic order, a distortion strains the crystal by up to 0.7%, which is averaged out in the structure that is given."]}}